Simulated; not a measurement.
{"formula": "K3NaW2O8", "space_group": "C2/c", "property": "Seebeck coefficient against doping and temperature", "of": {"carriers": "holes"}, "method": {"name": "Boltzmann equation at a constant relaxation time, on r²SCAN's bands with spin–orbit coupling", "program": "The DFT code and BoltzTraP2 26.3.1", "known_error": "In our only tests with gaps over 1 eV in r²SCAN, on three oxides and TiCoSb, whose gaps reach 2.2 eV, it fell short of all 14 measured coefficients, typically by a third. Our checks add no k-points between the lines that a note describes, so a value can occasionally be off by several times what they show, above all where many bands cross near an edge, as in a supercell."}, "notes": ["Each mass is that of one parabolic band with as many holes and the same conductivity or Seebeck coefficient.", "The values without an axis are for grains of all orientations side by side. In so low a symmetry the axes are the conductivity's principal ones, which are found anew at each doping and temperature.", "While one sign of carrier conducts, the coefficient depends on how the relaxation time changes with energy, and not on its length. The second set of values has scattering in proportion to the density of states, which in doped crystals missed measurements by more, nearly always falling short, and sometimes had the wrong sign.", "Doping only moves the Fermi level in the static crystal's bands, which is crude at 10²¹ per cm³. Phonon drag and polarons are left out, and whether the crystal can be so doped or so heated isn't calculated.", "The remaining notes are on the crystal's structure and ground state.", "In a wide-gap oxide of Ti, V, Nb, Ta, Mo or W, the gap in r²SCAN is typically 0 to 15% below the measured edge of absorption, by our tests."], "caution": "Some of these results are doubtful; see the notes after them.", "structure": {"cell": {"a": 10.406, "b": 6.04, "c": 15.212, "beta": 90.62}, "sites": [["K", "4e", 0, 0.066, 0.25], ["K", "8f", 0.173, 0.4726, 0.9155], ["Na", "4a", 0, 0, 0], ["W", "8f", 0.1613, 0.4751, 0.6391], ["O", "8f", 0.0721, 0.2257, 0.6243], ["O", "8f", 0.0795, 0.3111, 0.0801], ["O", "8f", 0.1759, 0.4401, 0.2505], ["O", "8f", 0.1858, 0.0529, 0.4116]], "relaxed_in": "r²SCAN", "starting_structure": "a measured one from the Crystallography Open Database"}, "values": {"net_doping_per_cm3": [1e+18, 1e+19, 1e+20, 1e+21], "seebeck_coefficient_microvolt_per_K": {"300 K": [828, 630, 431, 231], "600 K": [870, 671, 473, 273], "900 K": [895, 697, 498, 299]}, "seebeck_coefficient_with_scattering_by_density_of_states_microvolt_per_K": {"300 K": [822, 624, 426, 232], "600 K": [866, 667, 469, 269], "900 K": [890, 692, 493, 294]}, "seebeck_coefficient_by_axis_microvolt_per_K": {"best conducting": {"300 K": [825, 627, 428, 228], "600 K": [865, 667, 468, 269], "900 K": [891, 693, 494, 295]}, "second": {"300 K": [837, 638, 440, 239], "600 K": [873, 674, 476, 276], "900 K": [895, 696, 498, 298]}, "third": {"300 K": [null, null, null, null], "600 K": [null, null, null, null], "900 K": [null, null, null, null]}}, "conductivity_over_relaxation_time_1e18_per_ohm_m_s": {"300 K": [0.0019, 0.019, 0.19, 1.8], "600 K": [0.0014, 0.014, 0.14, 1.3], "900 K": [0.0011, 0.011, 0.11, 1.0]}, "conductivity_over_relaxation_time_by_axis_1e18_per_ohm_m_s": {"best conducting": {"300 K": [0.0029, 0.029, 0.29, 2.8], "600 K": [0.0021, 0.021, 0.21, 2.0], "900 K": [0.0016, 0.016, 0.16, 1.5]}, "second": {"300 K": [0.0024, 0.024, 0.24, 2.3], "600 K": [0.0018, 0.018, 0.18, 1.8], "900 K": [0.0014, 0.014, 0.14, 1.4]}, "third": {"300 K": [null, null, null, null], "600 K": [null, null, null, null], "900 K": [null, null, null, null]}}, "fermi_level_below_the_valence_band_top_eV": {"300 K": [-0.2, -0.14, -0.08, -0.01], "600 K": [-0.44, -0.32, -0.2, -0.08], "900 K": [-0.69, -0.51, -0.34, -0.15]}, "conductivity_mass_in_electron_masses": {"300 K": [15, 15, 15, 16], "600 K": [20, 20, 20, 21], "900 K": [26, 26, 26, 27]}, "seebeck_mass_in_electron_masses": {"300 K": [13, 13, 13, 13], "600 K": [9.2, 9.2, 9.2, 8.9], "900 K": [7.5, 7.5, 7.4, 7.3]}, "highest_power_factor_over_relaxation_time_1e10_W_per_m_K2_s": {"300 K": 9.7, "600 K": 10, "900 K": 9.3}, "doping_at_that_power_factor_per_cm3": {"300 K": 1e+21, "600 K": 1e+21, "900 K": 1e+21}, "seebeck_coefficient_at_that_power_factor_microvolt_per_K": {"300 K": 231, "600 K": 273, "900 K": 299}, "gap_of_these_bands_eV": 5.59}, "ground_state": {"method": "r²SCAN", "program": "dft", "energy_above_hull_meV_per_atom": 4, "magnetic_order": "none"}, "notes_on_the_results": {"notes": ["The holes are so heavy that they may hop rather than move in bands, which the calculation assumes.", "The bands have a gap of 5.59 eV, against a gap of 5.60 eV without spin–orbit coupling.", "The sums count the calculated bands' states within 1.2 eV of the band edges, with BoltzTraP2's limit on the Fermi function's argument (fd._FD_XMAX) set to 60. For the second set, our script finds the mean squared velocity at each energy in bins of 0.005 meV, on up to eight randomly shifted k-meshes.", "BoltzTraP2 interpolated the bands from 390 k-points that symmetry leaves distinct, and misses further points near the edges by about 1 meV. The crystal's lattice planes lie up to 15.2 Å apart, so each k-point near a band edge was put on a line of 16 across the zone, at right angles to those planes. As a check, the sums were repeated with lines of half as many, and with a Fourier series that is smoother from one line to the next, each time with other random shifts. That changes the given tables of Seebeck coefficients and conductivities by 3% or less, with a coefficient's size taken as at least 86 μV/K and at most 500. Any that it changes by over 5%, or doesn't give, is null, as is an axis's coefficient wherever its conductivity is. So is any mass or power factor that rests on one, or itself changes by over 10%, or whose best doping isn't settled.", "The highest power factor is sought among the dopings of 10¹⁷ to 10²¹ per cm³ that give the coefficient the carriers' own sign, and leave the Fermi level within 0.5 eV of the gap. At 300, 600 and 900 K it is still rising at one of those limits."]}, "run_times": {"this_property": ["r²SCAN+SOC single point with band energies, 3 runs (28 atoms, 24 k-points): from 28 s (bands at 26 k-points) to 2.4 min (bands at 76 k-points) on 16 vCPUs (Intel Xeon), summing to 3.3 min.", "r²SCAN+SOC single point with band energies, 2 runs (28 atoms, 24 k-points, bands at 160 k-points): 3.8 to 4.0 min each on 16 vCPUs (Intel Xeon).", "BoltzTraP2, band interpolation and Boltzmann transport, 3 runs (28 atoms, 34 bands): from 43 s (198 irreducible k-points) to 59 s (390 irreducible k-points) on 4 vCPUs (AMD EPYC), summing to 2.5 min.", "Together these used 3.1 vCPU-hours."]}}